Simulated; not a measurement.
{"reaction": "AsH2Ph → AsH2 + Ph", "what": "Loss of Ph from phenylarsine as a radical, in the gas", "ligands": {"Ph": "phenyl"}, "about": "Each species is calculated as one uncharged molecule in vacuum, in its lowest form found, whatever its form in a real solid, liquid or vapour. Molecules are chosen to fill series, and some have never been made.", "series": ["Loss of Ph from MH2Ph as a radical, in the gas", "Loss of X from AsH2X as a radical, in the gas", "Loss of Ph from AsPhZ2 as a radical, in the gas"], "method": {"program": "The DFT code, in Gaussian basis sets, with all electrons and scalar relativity (X2C).", "structures": "Shapes, conformers and spins were searched with the learned potential OrbMol-v2. The lowest few of each spin were then relaxed in PBE0-D3(BJ), which also gave the harmonic vibrations. That used x2c-TZVPPall on C and H, and the energies' basis on other atoms.", "energies": "Single points on those structures, each with a search for lower electronic states, in x2c-TZVPPall (quadruple zeta from K on) with added diffuse functions, and with no counterpoise correction. Open shells are unrestricted, and so is a singlet where that lowers it. Each species has the spin that is lowest in ωB97M-V, which is the main method. ωB97M(2) is a double hybrid.", "CCSD(T)": "On restricted Hartree–Fock orbitals, in x2c-TZVPPall, plus MP2's change on going to x2c-QZVPPall with added diffuse functions. Hf to Hg instead have cc-pwCVTZ-PP and cc-pwCVQZ-PP, with core potentials. The valence is correlated, with any shells just under it, and the rest is frozen. It isn't extrapolated to a complete basis.", "thermal_terms": "An ideal gas at 1 bar, of rigid rotors with PBE0-D3(BJ)'s unscaled harmonic vibrations. The entropy of modes under about 100 cm⁻¹ is damped by Grimme's formula. Only one conformer counts, so entropies and free energies of floppy molecules are rough. All the methods share these terms, and the spin–orbit shift.", "charges_and_bond_orders": "Intrinsic charges and spin populations come from the DFT code's own form of intrinsic atomic orbitals, and bond orders are Wiberg–Mayer indices in similar orbitals.", "spin_orbit_coupling": "Only degenerate radicals' first-order lowering is counted, from their PBE0 orbitals, or for a free atom from the DFT code's built-in PBE atom."}, "check_against_measurements": "This reaction counts as unchecked, as the check had too few cases like it. On 36 measured main-group bond enthalpies (nearly all to H, halogens or alkyls, and none of them to Ga or In), ωB97M-V is off by a mean of 10 kJ/mol (3.1%), and passes the marks that were set beforehand.", "check_of_the_search": "Of 139 random reactions that were searched again, with 2.5 times the effort and other random starts, 0 of 263 species and 2 of 32 saddles came out over 4 kJ/mol lower. The largest fall in a barrier was 41 kJ/mol (13%). The reaction enthalpies moved by a mean of 0.1 kJ/mol (0.04%). That leaves out 1 whose repeat hadn't ended.", "products_less_reactants": {"enthalpy_at_298_K_kJ_per_mol": {"ωB97M-V": 304.3, "PBE0-D3(BJ)": 299.3, "r²SCAN-D4": 280.9, "ωB97M(2)": 314.5, "CCSD(T)": 305.8}, "agreement": "The 5 values agree on its sign. They span 34 kJ/mol, or 11% of ωB97M-V's.", "its_parts_kJ_per_mol": {"ωB97M-V electronic energy": 317.7, "spin–orbit shift": 0.0, "PBE0-D3(BJ) zero-point energy": -16.7, "heating to 298 K": 3.3}, "PBE0-D3(BJ)_entropy_at_298_K_J_per_mol_K": 161, "ωB97M-V_Gibbs_energy_at_1_bar_kJ_per_mol": {"298 K": 256, "500 K": 223, "700 K": 189}, "D3(BJ)_dispersion's_part_of_PBE0's_value_kJ_per_mol": 10.6}, "the_broken_bond_in_PBE0-D3(BJ)": {"ligand": "Ph", "distances_Å": {"As–C": 1.954}, "bond_order": 0.97, "relaxed_force_constant_N_per_m": 261, "ligand's_intrinsic_charge_e": -0.16, "ligand's_Bader_charge_e": -0.31, "electronic_energy_to_part_the_unrelaxed_fragments_kJ_per_mol": 322, "their_relaxation_afterwards_kJ_per_mol": {"the rest": 0, "the ligand": -9}}, "ceilings_on_the_rate": {"method": "A rough ceiling, as no path was searched: the equilibrium constant, times the rate at which the two products would rejoin if every collision of hard spheres 5 Å across did so, and at most kT/h. A barrier to rejoining, a change of spin or the need to line up makes the real rate lower, perhaps by powers of ten. It's the forward rate alone, in the high-pressure limit, so a small molecule at a reactor's pressure can be far slower, and a surface far faster. The rates aren't checked against measurements, and an error of 10 kJ/mol changes one 8-fold at 300 °C. The methods share their entropies, whose error can be tenfold too, and isn't in the spread.", "200 °C": {"log10_of_the_rate_per_s": {"ωB97M-V": -15.3, "PBE0-D3(BJ)": -14.7, "r²SCAN-D4": -12.7, "ωB97M(2)": -16.4, "CCSD(T)": -15.4}, "spread_across_methods_in_powers_of_ten": 3.7, "in_ωB97M-V": {"set_by": "the products' parting", "ΔH_kJ_per_mol": 304, "log10_of_the_prefactor_of_exp(−ΔH/RT)_per_s": 18.2}}, "300 °C": {"log10_of_the_rate_per_s": {"ωB97M-V": -9.4, "PBE0-D3(BJ)": -9.0, "r²SCAN-D4": -7.3, "ωB97M(2)": -10.4, "CCSD(T)": -9.6}, "spread_across_methods_in_powers_of_ten": 3.1, "in_ωB97M-V": {"set_by": "the products' parting", "ΔH_kJ_per_mol": 303, "log10_of_the_prefactor_of_exp(−ΔH/RT)_per_s": 18.2}}, "400 °C": {"log10_of_the_rate_per_s": {"ωB97M-V": -5.3, "PBE0-D3(BJ)": -4.9, "r²SCAN-D4": -3.5, "ωB97M(2)": -6.1, "CCSD(T)": -5.5}, "spread_across_methods_in_powers_of_ten": 2.6, "in_ωB97M-V": {"set_by": "the products' parting", "ΔH_kJ_per_mol": 302, "log10_of_the_prefactor_of_exp(−ΔH/RT)_per_s": 18.1}}}, "species": [{"species": "AsH2Ph", "name": "phenylarsine", "formula": "C6H7As", "spin": "singlet", "starts_relaxed": {"by the learned potential": 24, "by DFT, until clearly higher": 1}, "in_PBE0-D3(BJ)": {"bonds_to_the_centre": [{"ligand": "H", "count": 2, "distances_Å": {"As–H": 1.52}, "bond_order": 0.98, "relaxed_force_constant_N_per_m": 278, "ligand's_intrinsic_charge_e": -0.02}, {"ligand": "Ph", "count": 1, "distances_Å": {"As–C": 1.954}, "bond_order": 0.97, "relaxed_force_constant_N_per_m": 261, "ligand's_intrinsic_charge_e": -0.16}], "angles_degrees": {"C–As–H": [96], "H–As–H": [91]}, "centre's_charge_e": {"intrinsic": 0.21, "Bader": 0.85}, "dipole_moment_D": 1.0, "highest_filled_level_eV": -7.38, "orbital_gap_eV": 6.62, "zero_point_energy_kJ_per_mol": 279.4, "entropy_at_298_K_J_per_mol_K": 352, "strongest_harmonic_infrared_bands_[cm⁻¹,km/mol]": [[728, 84], [738, 47], [996, 15], [2186, 192], [3203, 21]], "atoms_Å": "As 0.000 0.000 0.000; H -0.521 0.785 -1.193; H -1.069 0.590 0.906; C -2.307 -1.667 -0.803; C -2.938 -2.870 -1.072; C -2.244 -4.066 -0.945; C -0.917 -4.053 -0.548; C -0.285 -2.846 -0.279; C -0.974 -1.645 -0.403; H -2.857 -0.738 -0.904; H -3.976 -2.876 -1.383; H -2.739 -5.006 -1.156; H -0.370 -4.983 -0.448; H 0.754 -2.842 0.031"}}, {"species": "AsH2", "name": "arsenic dihydride", "formula": "H2As", "spin": "doublet", "⟨S²⟩_in_ωB97M-V": 0.753, "starts_relaxed": {"by the learned potential": 8, "by DFT, until clearly higher": 3}, "in_PBE0-D3(BJ)": {"bonds_to_the_centre": [{"ligand": "H", "count": 2, "distances_Å": {"As–H": 1.523}, "bond_order": 1.0, "relaxed_force_constant_N_per_m": 280, "ligand's_intrinsic_charge_e": -0.01}], "angles_degrees": {"H–As–H": [91]}, "centre's_charge_e": {"intrinsic": 0.02, "Bader": 0.55}, "centre's_intrinsic_spin_population": 1.05, "dipole_moment_D": 0.19, "highest_filled_level_eV": -6.86, "orbital_gap_eV": 3.76, "zero_point_energy_kJ_per_mol": 32.2, "entropy_at_298_K_J_per_mol_K": 225, "strongest_harmonic_infrared_bands_[cm⁻¹,km/mol]": [[1001, 18], [2181, 99], [2194, 110]], "atoms_Å": "As 0.000 0.000 0.000; H -0.343 -0.314 1.450; H 1.233 -0.890 0.081"}}, {"species": "Ph", "name": "phenyl radical", "formula": "C6H5", "smiles": "[c]1ccccc1", "spin": "doublet", "⟨S²⟩_in_ωB97M-V": 0.759}], "run_times": ["search over shapes, conformers and spins, with the learned potential OrbMol-v2, 3 runs (3 to 14 atoms): 10 to 54 s each on 4 vCPUs (AMD EPYC).", "PBE0-D3(BJ) relaxations and vibrations, in the DFT code (14 atoms): 112 s on 8 vCPUs (AMD EPYC).", "single points in four functionals, with PBE0's charges and bond orders, in the DFT code (14 atoms): 95 s on 8 vCPUs (AMD EPYC).", "PBE0-D3(BJ) relaxations and vibrations, in the DFT code, 2 runs (3 to 11 atoms): 28 to 29 s each on 4 vCPUs (AMD EPYC).", "single points in four functionals, with PBE0's charges and bond orders, in the DFT code, 2 runs (3 to 11 atoms): 12 to 41 s each on 4 vCPUs (AMD EPYC).", "CCSD(T) in a triple-zeta basis, and MP2 in a quadruple-zeta one, in the DFT code, 2 runs (11 to 14 atoms): 76 to 110 s each on 16 vCPUs (AMD EPYC).", "CCSD(T) in a triple-zeta basis, and MP2 in a quadruple-zeta one, in the DFT code (3 atoms): 5 s on 4 vCPUs (AMD EPYC).", "PBE0-D3(BJ) single points of the two unrelaxed fragments, in the DFT code (3 atoms): 9 s on 4 vCPUs (AMD EPYC)."]}